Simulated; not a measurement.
{"formula": "Sr2TmMoO6", "space_group": "C2/m", "property": "relaxed structure and formation energy", "method": {"name": "r²SCAN+U (U = 2.7 eV on Mo)", "program": "our DFT code", "known_error": "On oxides and halides with a U in our tests, it missed measured formation enthalpies by 0.03 eV per atom and volumes by 1% on average. Its competing phases and elements may have used any of our builds. Put on one zero, their energies agreed within 0.13 meV per atom in nine of ten, but about one magnetic run in fifty ended in another state."}, "notes": ["A learned potential took the relaxation's first steps, and DFT finished it. No distortion of lower symmetry was looked for, except any that an order of spins or orbitals brings, so the crystal may be unstable against one.", "The hull is built from a list of measured and predicted phases of these elements, in the same method. Most of those were relaxed by a learned potential and then loosely by DFT, which in a few left the potential's cell as it was.", "The energies of the metals with a U, and of O₂, F₂ and Cl₂, each have a shift that is fitted to measured formation enthalpies.", "A label such as O1 counts that element's sites, in the structure's order.", "Tm is calculated as trivalent, with its 4f electrons held in the core, so their moment and levels are left out. Its PAW file is pslibrary's, regenerated with an added f projector that was set by agreement with VASP.", "Holding 4f in the core leaves false steps in formation energy from one lanthanide to the next. In our tests against measurement, and relative to La₂O₃, the sesquioxides in plain r²SCAN are bound too weakly by 0.4 eV for each Pr, 0.25 for Nd and 0.1 for Sm, and too strongly by up to 0.1 for Tb to Er and 0.2 for Tm. Gd's and Lu's, with 4f in the valence, are 0.15 and 0.2 too weak on that scale. The steps are smaller in alloys. The energy above the hull mostly cancels these steps. A frozen 4f shell overstates the lanthanides' contraction. In our r²SCAN tests against measured cells, insulators' volumes were typically 2% too large with Pr or Nd and 1 to 2% too small with Dy to Tm, against 0.5% too large with Y, La or Lu. Tm's empty 4f level may really lie below the conduction band, and narrow the gap.", "Its gap is called direct or indirect in the zone of the magnetic cell, which is twice as large as the crystal's primitive cell and folds its bands.", "The gap in r²SCAN+U may be too narrow, but a U on Mo or W can also open a gap in a crystal that is really a metal.", "r²SCAN+U can choose the wrong magnetic order, or give one to a crystal that really has none.", "A U can give moments to a compound with one d electron that really has none, as it does the metal SrVO₃, and VO₂, whose ions really pair."], "caution": "Some of these results are doubtful; see the notes after them.", "values": {"formation_energy_eV_per_atom": -3.125, "energy_above_hull_meV_per_atom": 0, "band_gap_eV": 1.11, "gap_is_direct": false, "least_direct_gap_eV": 1.13, "density_g_per_cm3": 6.51, "volume_Å3_per_atom": 13.67, "magnetic_order_without_4f_moments": "antiferromagnetic", "kind_of_order_is_decided_in_this_method": true, "net_moment_without_4f_moments_μB_per_formula_unit": 0.0, "dimensions_of_bonding": 3, "is_polar": false, "nearest_neighbours_Å": {"Mo–O": 1.91, "Tm–O": 2.18, "Sr–O": 2.54}, "neighbours": {"Sr": "11 O (5 at 2.54 to 2.61 and 6 at 2.97 to 3.21 Å) [1 more O at 3.32 Å]", "Tm": "6 O (4 at 2.18 and 2 at 2.21 Å) [TmO₆ octahedron]", "Mo": "6 O (2 at 1.91 and 4 at 2.01 Å) [MoO₆ octahedron]", "O1": "1 Mo at 1.91 Å, 1 Tm at 2.21 Å and 3 Sr (1 at 2.54 and 2 at 2.97 Å)", "O2": "1 Mo at 2.01 Å, 1 Tm at 2.18 Å and 4 Sr (2 at 2.59 to 2.61 and 2 at 3.15 to 3.21 Å)"}, "shortest_distances_of_other_pairs_Å": {"Sr–Mo": 3.48, "Sr–Tm": 3.48, "Sr–Sr": 3.99}, "lowest_mixture_of_other_formulas": [{"formula": "SrTm2O4", "space_group": "Pnma", "share_of_atoms": 0.35, "formation_energy_eV_per_atom": -3.824, "structure_is_from": "the Materials Project"}, {"formula": "Sr4Mo3O10", "space_group": "Pbca", "share_of_atoms": 0.283, "formation_energy_eV_per_atom": -2.695, "structure_is_by_analogy": true}, {"formula": "SrMoO4", "space_group": "I4_1/a", "share_of_atoms": 0.2, "formation_energy_eV_per_atom": -2.678, "structure_is_from": "the Materials Project"}, {"formula": "Sr3MoO6", "space_group": "P1", "share_of_atoms": 0.167, "formation_energy_eV_per_atom": -2.848, "structure_is_by_analogy": true}], "energy_above_that_mixture_meV_per_atom": -13}, "structure": {"cell": {"a": 9.898, "b": 5.825, "c": 5.845, "beta": 125.81}, "sites": [["Sr", "4i", 0.2483, 0, 0.7347], ["Tm", "2a", 0, 0, 0], ["Mo", "2d", 0, 0.5, 0.5], ["O", "4i", 0.2694, 0, 0.1891], ["O", "8j", 0.0451, 0.2589, 0.3064]], "relaxed_in": "r²SCAN+U (U = 2.7 eV on Mo)", "before_relaxation": {"source": "a calculated one from the Alexandria database", "space_group": "C2/m", "cell": {"a": 10.019, "b": 5.894, "c": 5.901, "beta": 125.71}, "sites": [["Sr", "4i", 0.2483, 0, 0.733], ["Tm", "2a", 0, 0, 0], ["Mo", "2d", 0, 0.5, 0.5], ["O", "4i", 0.2682, 0, 0.1851], ["O", "8j", 0.047, 0.2582, 0.3075]]}}, "notes_on_the_results": {"notes": ["Through its 11 O, Sr shares faces with 4 Sr, 3 Tm and 3 Mo, edges with 2 Sr, 1 Tm and 1 Mo, and corners with 10 Sr. Through its 6 O, Tm shares faces with 6 Sr, edges with 2 Sr, and corners with 6 Mo. Through its 6 O, Mo shares faces with 6 Sr, edges with 2 Sr, and corners with 6 Tm.", "The formation energy is relative to fcc Sr (ferromagnetic in r²SCAN, unlike the real metal; the moments lower that metal by about 8 meV per Sr atom), hcp Tm (taken without spin, though weak 5d moments would lower that metal by about 25 meV per atom in r²SCAN with 4f frozen), Mo's fitted energy and O₂'s fitted energy.", "Another structure of this formula, one built by analogy with a form of Sr₂ErMoO₆, in space group P2_1/c, lies 2 meV per atom below the crystal, which counts as a tie, and has nearly the same volume.", "Occupations of the d shells' natural orbitals, out of 1 for each spin, with U = 2.7 eV on Mo: Mo, majority 0.98, 0.41, 0.38, 0.33, 0.32 and minority 0.39, 0.38, 0.29, 0.28, 0.23.", "The electrons with a U may settle in several states, and this is the lowest that a search found in this cell."]}, "run_times": {"relaxation_and_ground_state": ["The learned potential PET-OMat, first guess at the structure, which DFT may not use (10 atoms): 6 s on 4 vCPUs (Intel Xeon).", "Our DFT code, r²SCAN+U single point, 7 runs: from 20 s (10 atoms, 5×5×5 k-mesh, light settings) to 41 s (20 atoms, 24 k-points, spin-polarised, light settings) on 4 vCPUs (Intel Xeon), summing to 3.5 min.", "Our DFT code, r²SCAN+U single point, 8 runs (spin-polarised): from 8 s (10 atoms, 300 k-points) to 65 s (20 atoms, 150 k-points) on 16 vCPUs, summing to 3.3 min.", "Our DFT code, r²SCAN+U search for the lowest filling of the orbitals, 2 runs (spin-polarised, light settings): 19 s (20 atoms, 8 k-points) and 82 s (10 atoms, 16 k-points) on 4 vCPUs (Intel Xeon).", "Our DFT code, r²SCAN+U relaxation (10 atoms, 5×5×5 k-mesh, spin-polarised, 7 steps): 19 s on 16 vCPUs (Intel Xeon).", "Our DFT code, r²SCAN+U single point with band energies, 2 runs (20 atoms, 150 k-points, spin-polarised): 28 s (bands at 53 k-points) and 2.2 min (bands at 131 k-points) on 16 vCPUs.", "Together these used 2.0 vCPU-hours."]}}